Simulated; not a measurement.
{"formula": "TaCoAl2", "space_group": "P4/mmm", "property": "optical response and colour of a metal", "method": {"name": "r²SCAN", "program": "dft", "known_error": "In our tests on 21 metals, its reflectance near 633 nm missed the measured one by 4 percentage points in the median, but by 19 to 28 in copper, TiN and AuAl₂, and in an earlier test by 38 in VN."}, "notes": ["The spectrum is that of independent particles, without local fields or spin–orbit coupling. The free electrons' damping isn't calculated, but taken as 0.1 eV. The transitions between bands are smeared by 0.1 eV, and their lifetimes, which would smooth peaks and dips, are left out.", "A reflectance is a flat surface's at normal incidence, and the colour is that of its mirror reflection in daylight. They and ε are means over polarisations. The film is free-standing and has that mean ε, and the sunlight is AM1.5G. The sphere is far smaller than the wavelength, and a value for a range is a mean over photon energy.", "These are the figures of the magnetic order that is given, and can change much with that order. The plasma energy and colour can be far off if the moments are false.", "The lowest plasmon is taken as the first energy at which ε₁ rises through zero with an ε₂ under 2, or under 5 if that zero is sharp. The strongest peak of energy loss can lie far higher. Over 8 eV ε₁ often grazes zero, so the plasmon can be many eV wide, and another zero could have counted. Its energy hasn't been tested against measurement.", "The remaining notes are on the crystal's structure and ground state.", "r²SCAN puts the magnetic metals Cr, Fe and Co too low in energy beside many of their compounds, so one that has been made can seem unstable, most of all where that element is among its competing phases.", "r²SCAN can give a metal moments that are too large, or that the real one lacks, and can choose the wrong order."], "structure": {"cell": {"a": 2.856, "c": 6.809}, "sites": [["Ta", "1a", 0, 0, 0], ["Co", "1b", 0, 0, 0.5], ["Al", "2h", 0.5, 0.5, 0.2979]], "relaxed_in": "r²SCAN", "starting_structure": "a calculated one from the Alexandria database"}, "values": {"unscreened_plasma_energy_of_free_electrons_eV": 4.17, "least_unscreened_plasma_energy_over_polarisations_eV": 2.95, "polarisation_of_plasmon_and_onset": "across c", "lowest_plasmon_eV": 19.89, "interband_onset_eV": null, "reflectance_percent": {"450 nm": 50, "550 nm": 49, "633 nm": 53, "650 nm": 53}, "permittivity_at_633_nm": {"ε1": 0.4, "ε2": 19}, "interband_ε2": {"0.5 eV": 45, "0.75 eV": 49, "1 eV": 43, "1.25 eV": 29, "1.5 eV": 23, "2 eV": 19, "3 eV": 13, "5 eV": 7.8}, "colour_CIELAB": {"L*": 76, "a*": 2, "b*": 1, "C*": 2}, "sunlight_absorbed_by_an_opaque_piece_percent": 43, "daylight_through_a_10_nm_film_percent": 25, "width_of_hyperbolic_range_eV": 0.0, "absorption_of_a_small_sphere_in_water_um2_per_um3": {"400 to 700 nm": 15, "700 to 1350 nm": 5.3}, "mean_interband_ε2_from_800_to_2500_nm": 38}, "ground_state": {"method": "r²SCAN", "program": "dft", "energy_above_hull_meV_per_atom": 42, "magnetic_order": "antiferromagnetic"}, "notes_on_the_results": {"notes": ["The free electrons' plasma energy is 4.17 eV (4.7 across c and 2.9 along c). The plasmon is given for light polarised across c, where the crystal conducts best. That polarisation's ε₁ first rises through zero at 2.22 eV, but with an ε₂ of 17 that is too damped to count as a plasmon. The lowest zero that is sharp, or has little loss, is the plasmon at 19.89 eV.", "Up to 8 eV, the mean ε₂ of the transitions between bands has a local peak of 9.6 at 6.6 eV. For light polarised across c, the ε₂ of the transitions between bands is already over 1 at 0.3 eV, the lowest energy that is looked at, so no onset is given. A clear window, in which it stays under 1 just above the plasmon, is looked for only where the plasmon lies under 5 eV.", "At 633 nm, by axis, ε is −0.48 + 20i across c and 2.2 + 18i along c. Depending on the polarisation, it reflects 54% across c and 50% along c, a contrast of 4 points.", "The absorption of a small sphere of it in water has no strong, clear peak between 0.5 and 5 eV, but rises to 58 μm² per μm³ by 5 eV. The sphere's plasmon needs ε₁ near −3.5 and a small ε₂.", "From 1.70 eV to 2.22 eV, ε₁ is negative for one polarisation and positive for another, and that is the widest of several such stretches. But to count as hyperbolic it has to be larger in size than ε₂ in both, and no such range is 0.05 eV wide. Within that stretch it comes nearest at 1.76 eV, where ε is −1.3 + 22i across c and 1.2 + 18i along c."]}, "run_times": {"this_property": ["r²SCAN single point with independent-particle optics (8 atoms, 2,304 k-points, 93 bands, k·p interpolation between the k-points, spin-polarised): 97 s on 16 vCPUs (AMD EPYC)."]}}